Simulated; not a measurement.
{"formula": "WO3", "space_group": "P2_1/c", "property": "thermal expansion", "method": {"name": "the quasi-harmonic approximation to first order (Grüneisen's relation), by finite displacements in r²SCAN", "program": "The DFT code for the forces and stresses, with our own scripts for the phonons and their sums", "known_error": "In our test of r²SCAN on 31 insulators without moments, mostly simple and all bonded in three dimensions, which left out unsettled results, the mean coefficient near 300 K was typically 9% from the measured one, and nine in ten were within 20%."}, "notes": ["Wavevectors q are in the reciprocal axes of the conventional cell.", "The values leave out spin–orbit coupling.", "The remaining notes are on the crystal's structure and ground state.", "The gap in r²SCAN is typically 20 to 30% too narrow, by our tests."], "values": {"mean_linear_expansion_at_300_K_1e-6_per_K": null}, "structure": {"cell": {"a": 5.285, "b": 5.193, "c": 7.742, "beta": 91.37}, "sites": [["W", "4e", 0.2458, 0.2351, 0.2139], ["O", "4e", 0.0395, 0.5372, 0.2827], ["O", "4e", 0.2482, 0.1849, 0.4941], ["O", "4e", 0.4687, 0.5315, 0.7173]], "relaxed_in": "r²SCAN", "starting_structure": "a calculated one from the Materials Project"}, "ground_state": {"method": "r²SCAN", "program": "dft", "energy_above_hull_meV_per_atom": 0, "magnetic_order": "none"}, "notes_on_the_results": {"notes": ["The expansion isn't settled, since its modes vary too much over the zone: a set of wavevectors and a finer one give mean linear coefficients of 7.3 and 8.2 × 10⁻⁶/K, and differ by up to 11.2 in one direction. The numbers that follow may be far off, and aren't counted as results. The phonons are frozen waves at 2 special wavevectors, in supercells of up to 64 atoms, with the crystal pulled and pushed by up to 0.8%. As a check, a set that samples the zone more coarsely (4 special wavevectors, in supercells of up to 32 atoms) gives a mean coefficient of 7.3 × 10⁻⁶/K and a mean Grüneisen parameter of 0.41. In one direction the two sets' coefficients differ by up to 11.2 × 10⁻⁶/K. Both sets were chosen from the lattice alone, since none of the learned potentials could guide the choice.", "At 300 K the mean linear coefficient is 8.2 × 10⁻⁶/K: 0.7 along a, 10.0 along b and 13.8 along c. The mean coefficient is 6.9 at 200 K, 8.9 at 400 K, 9.2 at 500 K, 9.6 at 700 K and 9.8 at 1000 K, and averages 9.4 from 300 to 1000 K. By 1300 K its length in one direction has changed by over 1.7%, beyond which this first-order theory isn't trusted. At face value, and if the crystal stays solid, it gives 9.8 at 1300 K. The modes and the stiffness are kept as at 0 K, so above 300 K a real crystal's coefficient usually rises further than these do. At 100 K these wavevectors give 3.7, which may be far off, since they stand poorly for the lowest modes.", "At 300 K the coefficient is the mean Grüneisen parameter, 0.46, times the heat capacity, 2.26 J/(K cm³), over three times the bulk modulus, 42.2 GPa by Reuss's bound, all at the volume that zero-point motion gives at 0 K. The first two multiply to the thermal pressure coefficient, by which the pressure rises at fixed volume: 1.04 MPa/K. The full quasi-harmonic approximation, which lets the crystal soften as it swells and here, as a simplification, takes each frequency as a straight line in the strain, gives 8.3 × 10⁻⁶/K, and in insulators tends to overshoot.", "The lowest third of the modes, at 150 cm⁻¹ on average and with 57% of their kinetic energy on W, have a Grüneisen parameter of 0.48, and add 3.7 × 10⁻⁶/K to the mean coefficient. For the middle third (330 cm⁻¹, 88% on O) those are 0.54 and 3.6, and for the highest (733 cm⁻¹, 95% on O) 0.28 and 0.9. In the coarser set of wavevectors the parameters differ from these by up to 0.16, and the frequencies by up to 1%. Modes with a negative Grüneisen parameter cancel 12% of what the rest adds. In the coarser set that share is 22%.", "In so low a symmetry the expansion's principal directions needn't be the cell's axes. The three principal coefficients are −1.0, 10.0 and 15.7 × 10⁻⁶/K at 300 K. The lowest lies at 19° to a, 90° to b and 70° to c, and the highest at 71° to a, 90° to b and 20° to c. At that rate β changes by −0.60° for each 1000 K.", "Zero-point motion changes the static crystal's volume by +0.65%, and warming to 300 K by a further +0.44%, which makes 13.42 Å³ per atom. That takes the bulk modulus from the static crystal's 41.5 GPa to 42.8. The heat capacity at 300 K is 18.2 J/(K·mol of atoms) at constant volume, and 18.2 at constant pressure.", "The calculated modes' frequencies follow, in cm⁻¹ at the volume of 0 K, with each one's Grüneisen parameter under an even pressure in brackets. At q = (0, 1/4, 1/4), which stands for 50.0% of the zone: 56 (1.11), 61 (1.50), 76 (−0.85), 85 (0.60), 97 (0.03), 116 (0.69), 132 (1.37), 140 (1.80), 150 (1.39), 159 (0.44), 177 (1.16), 191 (0.35), 199 (−0.59), 206 (−0.88), 220 (0.38), 233 (0.40), 239 (1.93), 252 (0.39), 261 (0.66), 263 (0.86), 271 (0.39), 284 (1.34), 308 (0.79), 321 (0.25), 329 (0.21), 345 (0.11), 360 (0.69), 370 (0.46), 377 (0.65), 387 (0.92), 412 (0.28), 414 (0.45), 421 (0.71), 428 (0.41), 452 (0.36), 455 (0.31), 634 (0.17), 643 (0.13), 703 (0.16), 714 (0.16), 731 (0.14), 773 (0.09), 823 (0.12), 857 (0.18), 983 (0.06), 1022 (0.13), 1032 (0.05), 1058 (0.08). At q = (1/2, 1/4, −1/4), which stands for 50.0% of the zone: 83 (0.39), 84 (0.58), 101 (−0.53), 107 (−0.28), 116 (−0.35), 121 (−0.08), 138 (1.80), 141 (1.86), 173 (0.01), 179 (0.99), 180 (−0.68), 186 (−0.32), 199 (−0.23), 210 (0.54), 234 (0.73), 247 (0.72), 260 (0.23), 267 (0.61), 285 (0.88), 288 (0.63), 299 (0.36), 302 (0.01), 320 (0.76), 326 (0.55), 348 (0.57), 354 (0.43), 361 (0.59), 366 (0.31), 372 (0.27), 386 (0.61), 400 (0.67), 412 (0.59), 422 (0.39), 428 (0.48), 430 (0.55), 436 (0.60), 651 (0.11), 653 (0.19), 666 (0.11), 668 (0.10), 812 (0.11), 813 (0.13), 832 (0.12), 833 (0.17), 1000 (0.03), 1006 (0.06), 1035 (0.08), 1039 (0.10).", "In DFT the crystal has no imaginary mode at the wavevectors that were calculated for these numbers, at the volume that it has at rest. But in the learned potentials PET-OMAD, PET-MAD and PET-OMat, which relax the structure in place of DFT, the crystal has imaginary modes of 44i and 45i cm⁻¹ at rest or under a slight strain in PET-OMAD and PET-MAD, and doesn't keep its structure in PET-OMat. None of the distortions that DFT tried, frozen in with nothing relaxed, lowers its energy noticeably. If it has a very soft mode after all, so few wavevectors miss what that adds. Left out are defects, melting and other changes of phase, and any anharmonicity beyond the modes' shift with strain.", "A separate calculation of its harmonic spectrum, by frozen waves, found no imaginary mode at its own wavevectors."]}, "run_times": {"this_property": ["The learned potential PET-OMAD, relaxation, and quasi-harmonic phonons in supercells (16-atom unit cell): 2.1 min on 16 vCPUs (AMD EPYC).", "The learned potential PET-MAD, relaxation, and quasi-harmonic phonons in supercells (16-atom unit cell): 2.0 min on 16 vCPUs (AMD EPYC).", "The learned potential PET-OMat, relaxation (16 atoms): 13 s on 16 vCPUs (AMD EPYC).", "The learned potential PET-MAD, search for soft phonons and shears in small supercells, with nothing relaxed (16-atom unit cell, 8 irreducible q-points): 37 s on 4 vCPUs (AMD EPYC).", "The learned potential PET-OMat, search for soft phonons and shears in small supercells, with nothing relaxed (16-atom unit cell, 8 irreducible q-points): 30 s on 4 vCPUs (AMD EPYC).", "r²SCAN single point, 777 runs: from 7 s (16 atoms, 200 k-points) to 2.7 min (64 atoms, 36 k-points) on 16 vCPUs, summing to 7.1 h.", "r²SCAN single point, 56 runs (16 atoms, 100 k-points): 9 to 19 s each on 4 vCPUs (AMD EPYC), summing to 12 min.", "Together these used 115 vCPU-hours."]}}